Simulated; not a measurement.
{"formula": "Tl2CeInCl6", "space_group": "P2_1/c", "property": "magnetic ordering temperature, exchange couplings and magnons", "method": {"name": "r²SCAN+U (U = 1 eV on Ce) fit to collinear orders' energies, with a classical Monte Carlo", "program": "The DFT code and UppASD 6.0.2", "known_error": "Our tests had too few crystals with such spins to give its error."}, "notes": ["These values belong to the calculated collinear order, which may well not be the real one, and another order would have others.", "The couplings are from the energies of collinear orders, with the relaxed crystal held. 13 runs were made, in cells of up to 40 atoms. The k-meshes have 8 to 18 points.", "The remaining notes are on the crystal's structure and ground state.", "In our tests on UO₂, CeO₂ and CeF₃, the gap in r²SCAN+U was about 1 to 3 eV too narrow (against the measured gaps in Chen and Kaltsoyannis, J. Phys. Chem. C 126, 11426, 2022; Lukens et al., Chemical Science, 2023; and Itoh et al., Journal of Luminescence, 2009).", "r²SCAN+U can choose the wrong magnetic order, or give one to a crystal that really has none."], "caution": "Some of these results are doubtful; see the notes after them.", "values": {"curie_temperature_K": null}, "structure": {"cell": {"a": 7.411, "b": 8.334, "c": 12.504, "beta": 121.07}, "sites": [["Tl", "4e", 0.2991, 0.0816, 0.7622], ["Ce", "2a", 0, 0, 0], ["In", "2d", 0.5, 0, 0.5], ["Cl", "4e", 0.0913, 0.0666, 0.2398], ["Cl", "4e", 0.2394, 0.7221, 0.0805], ["Cl", "4e", 0.3581, 0.1642, 0.0454]], "relaxed_in": "r²SCAN+U (U = 1 eV on Ce)", "starting_structure": "a calculated one from the Alexandria database"}, "ground_state": {"method": "r²SCAN+U", "program": "dft", "energy_above_hull_meV_per_atom": 45, "magnetic_order": "ferromagnetic", "kind_of_order_is_decided_in_this_method": false}, "notes_on_the_results": {"notes": ["The fit is too poor for any of the figures below to be given as a value. Such a misfit comes from couplings of more than two spins, from orbitals that are filled differently in different orders, or from longer couplings than could be fitted.", "They are fitted to E = −Σ J e·e over pairs of unit vectors, so a positive J favours parallel spins. There are 4 couplings, out to 8.3 Å, which take in those of longer bonds. Of the couplings, 3 are too small to tell from none, and taken as none. The fit misses the energies by 0.01 meV per spin, where those energies span 0.02 meV per spin. The spins are Ce 1.0 μB, by the orders' net moments. Spin–orbit coupling is left out, and the functional describes the f moments of Ce badly, so what follows may be far from the truth.", "No coupling reaches 0.01 meV, so its spins are as good as free, and there are no values.", "The remaining notes are on the crystal's structure and ground state.", "The magnetic order is undecided, since the lowest states are too close to rank with confidence. The spins lie 7.4 Å or more apart and hardly couple, so they would be paramagnetic at all but the lowest temperatures."]}, "run_times": {"this_property": ["r²SCAN+U single point, 12 runs (spin-polarised): from 51 s (20 atoms, 18 k-points) to 2.7 min (40 atoms, 12 k-points) on 16 vCPUs (Intel Xeon), summing to 18 min.", "r²SCAN+U single point (20 atoms, 18 k-points, spin-polarised): 2.7 min on 4 vCPUs (Intel Xeon).", "Together these used 5.1 vCPU-hours."]}}